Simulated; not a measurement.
{"formula": "PtTe", "space_group": "R-3m", "property": "electric field gradients and quadrupole couplings", "method": {"name": "r²SCAN+rVV10", "program": "dft", "known_error": "These runs use's own PAW data, which differ from the ground state's."}, "notes": ["The gradients are for atoms at rest. Vzz is the tensor's principal value of largest size.", "Spin–orbit coupling is left out, which can move the gradients at and beside Pt and Te. In our tests it moved some heavy elements' by next to nothing, and Bi's in Bi₂Se₃ by over half.", "We haven't compared a gradient at Pt with measurement, so the known error doesn't cover it.", "The remaining notes are on the crystal's structure and ground state.", "A crystal with this formula and space group has been made, but this one began from another, predicted structure, and needn't have the same arrangement of atoms."], "caution": "Some of these results are doubtful; see the notes after them.", "structure": {"cell": {"a": 3.93, "c": 21.781}, "sites": [["Pt", "6c", 0, 0, 0.2008], ["Te", "6c", 0, 0, 0.4075]], "relaxed_in": "r²SCAN+rVV10", "starting_structure": "a calculated one from the Alexandria database"}, "values": {"sites": {"Pt": {"Vzz_1e21_V_per_m2": 2.98, "asymmetry": 0.0, "Vzz_axis": "along c"}, "Te": {"Vzz_1e21_V_per_m2": -19.1, "asymmetry": 0.0}}}, "ground_state": {"method": "r²SCAN+rVV10", "program": "dft", "energy_above_hull_meV_per_atom": 41, "magnetic_order": "none"}, "notes_on_the_results": {"notes": ["By Löwdin's projections in the DFT code, Pt's d orbitals hold 8.99 electrons, and dxy + dx²−y² − (dxz + dyz)/2 − dz² is −0.09, with z along the axis of Vzz. These counts move charge from anions to cations, so they compare only between sites with like neighbours, and to about 0.03 electron. A positive imbalance makes Vzz more positive, but uneven p orbitals, which aren't counted, often outweigh it.", "The gradient at Pt is what is left of large parts that cancel.", "At Te, a coarser mesh of k-points may change the gradient by up to a quarter, or by 0.04 × 10²¹ V/m² where it is small.", "The remaining notes are on the crystal's structure and ground state.", "The crystal lies 41 meV per atom above another structure of this formula, a measured one (COD 8104022) in space group R-3m too but with its atoms arranged differently."]}, "run_times": {"this_property": ["r²SCAN+rVV10 single point with electric field gradients (4 atoms, 10,976 k-points): 54 s on 4 vCPUs (Intel Xeon).", "r²SCAN+rVV10 single point with electric field gradients on a coarser k-mesh as a check (4 atoms, 4,624 k-points): 36 s on 4 vCPUs (Intel Xeon).", "r²SCAN+rVV10 single point (4 atoms, 2,704 k-points): 27 s on 4 vCPUs (AMD EPYC).", "Together these used 7.8 vCPU-minutes."]}}